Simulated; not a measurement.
{"formula": "Sc4Ru2RhSn", "space_group": "R-3m", "property": "Mössbauer parameters", "of": {"nucleus": "119Sn"}, "method": {"name": "r²SCAN", "program": "dft", "known_error": "In our tests its isomer shifts missed 27 measured ones by 0.12 mm/s on average, and its splittings were typically a quarter off, and too large for tin(II)."}, "notes": ["The parameters are for atoms at rest. Velocities are for the γ ray of 23.87 keV. The splitting has the sign of eQVzz, for the excited level's tabulated quadrupole moment Q of −132 mb (Stone, IAEA, INDC(NDS)-0833, 2021).", "The isomer shift is against CaSnO₃ or SnO₂, from the density at the nucleus by a straight line that is fitted to the measured shifts of 27 sites. How well it ranks similar crystals hasn't been tested.", "Spin–orbit coupling is left out, which can move the gradients at and beside Sn. In our tests it moved some heavy elements' by next to nothing, and Bi's in Bi₂Se₃ by over half."], "values": {"sites": {"Sn": {"isomer_shift_mm_per_s": 1.69, "quadrupole_splitting_mm_per_s": 0.03, "Vzz_1e21_V_per_m2": -0.33, "asymmetry": 0, "Vzz_axis": "along c (towards a neighbouring Sc)"}}}, "structure": {"cell": {"a": 4.627, "c": 22.884}, "sites": [["Sc", "6c", 0, 0, 0.1175], ["Sc", "6c", 0, 0, 0.3701], ["Ru", "6c", 0, 0, 0.2492], ["Rh", "3a", 0, 0, 0], ["Sn", "3b", 0, 0, 0.5]], "relaxed_in": "r²SCAN", "starting_structure": "a calculated one from the Alexandria database"}, "ground_state": {"method": "r²SCAN", "program": "dft", "energy_above_hull_meV_per_atom": 40, "magnetic_order": "none"}, "notes_on_the_results": {"notes": ["By Löwdin's projections, Sn's valence shell holds 1.36 s and 3.30 p electrons, of which the p orbital along the axis of Vzz holds 1.10 electrons, and the two across it 1.10 each on average. These counts move charge from anions to cations, so they compare only between sites with like neighbours, and to about 0.03 electron. In our tests an imbalance of under 0.2 electron followed the gradient poorly. In a few test crystals an s electron was worth about +3.6 mm/s of shift, and a p electron −0.4."]}, "run_times": {"this_property": ["r²SCAN single point with electric field gradients (8 atoms, 2,916 k-points): 15 s on 16 vCPUs (AMD EPYC).", "r²SCAN single point with electric field gradients (8 atoms, 1,372 k-points): 25 s on 4 vCPUs (AMD EPYC).", "r²SCAN single point (8 atoms, 784 k-points): 24 s on 4 vCPUs (AMD EPYC).", "Together these used 7.3 vCPU-minutes."]}}